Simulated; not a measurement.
{"formula": "Ca5Ga2Si", "space_group": "I4/mcm", "property": "relaxed structure and formation energy", "method": {"name": "r²SCAN", "program": "dft", "known_error": "On alloys and other crystals with few anions or none in our tests, it missed measured formation enthalpies by 0.05 eV per atom and volumes by 1.5% on average. Its competing phases and elements may have used any of our builds. Put on one zero, their energies agreed within 0.13 meV per atom in nine of ten, but about one magnetic run in fifty ended in another state."}, "notes": ["A learned potential took the relaxation's first steps, and DFT finished it. No distortion of lower symmetry was looked for, except any that an order of spins or orbitals brings, so the crystal may be unstable against one.", "The hull is built from a list of measured and predicted phases of these elements, in the same method. Most of those were relaxed by a learned potential and then loosely by DFT, which in a few left the potential's cell as it was.", "The states at the Fermi level are averaged over about 0.1 eV.", "A label such as Ca1 counts that element's sites, in the structure's order.", "The formation energy is relative to fcc Ca, α-Ga and diamond Si.", "Our list of phases has no other structure of this formula, so none was compared."], "caution": "Some of these results are doubtful; see the notes after them.", "structure": {"cell": {"a": 7.845, "c": 14.626}, "sites": [["Ca", "4c", 0, 0, 0], ["Ca", "16l", 0.1796, 0.6796, 0.1439], ["Ga", "8h", 0.3899, 0.8899, 0], ["Si", "4a", 0, 0, 0.25]], "relaxed_in": "r²SCAN", "before_relaxation": {"source": "a calculated one from the Alexandria database", "space_group": "I4/mcm", "cell": {"a": 7.878, "c": 14.602}, "sites": [["Ca", "4c", 0, 0, 0], ["Ca", "16l", 0.1781, 0.6781, 0.1448], ["Ga", "8h", 0.3876, 0.8876, 0], ["Si", "4a", 0, 0, 0.25]]}}, "values": {"formation_energy_eV_per_atom": -0.447, "energy_above_hull_meV_per_atom": 46, "cohesive_energy_eV_per_atom": 3.04, "band_gap_eV": 0.0, "states_at_fermi_level_per_eV_per_atom": 0.63, "unenhanced_sommerfeld_coefficient_mJ_per_K2_per_mol_of_atoms": 1.49, "density_g_per_cm3": 2.71, "volume_Å3_per_atom": 28.13, "magnetic_order": "ferromagnetic", "kind_of_order_is_decided_in_this_method": false, "net_moment_μB_per_formula_unit": 0.81, "dimensions_of_bonding": 3, "is_polar": false, "nearest_neighbours_Å": {"Ga–Ga": 2.44, "Ca–Ga": 3.14, "Ca–Si": 3.27}, "neighbours": {"Ca1": "4 Ga at 3.18 Å, 8 Ca at 3.57 Å and 2 Si at 3.66 Å", "Ca2": "3 Ga (1 at 3.14 and 2 at 3.15 Å), 2 Si at 3.27 Å and 11 Ca at 3.48 to 4.21 Å", "Ga": "1 Ga at 2.44 Å and 8 Ca (2 at 3.14, 4 at 3.15 and 2 at 3.18 Å)", "Si": "10 Ca (8 at 3.27 and 2 at 3.66 Å)"}, "lowest_mixture_of_other_formulas": [{"formula": "Ca8Ga7", "space_group": "P2_13", "share_of_atoms": 0.399, "formation_energy_eV_per_atom": -0.519, "structure_is_by_analogy": true}, {"formula": "Ca2Si", "space_group": "Pnma", "share_of_atoms": 0.375, "formation_energy_eV_per_atom": -0.544, "structure_is_from": "the Materials Project"}, {"formula": "Ca28Ga11", "space_group": "Imm2", "share_of_atoms": 0.226, "formation_energy_eV_per_atom": -0.362, "structure_is_from": "the Materials Project"}], "energy_above_that_mixture_meV_per_atom": 46}, "notes_on_the_results": {"notes": ["The magnetic order is undecided, since the lowest states are too close to rank with confidence. DFT often gives a metal weak moments that the real one lacks, so this one's may not be real."]}, "run_times": {"relaxation_and_ground_state": ["The learned potential PET-MAD, first guess at the structure, which DFT may not use (16 atoms): 14 s on 4 vCPUs (AMD EPYC).", "r²SCAN single point, 8 runs (16 atoms): from 11 s (75 k-points, light settings) to 65 s (75 k-points, spin-polarised, light settings) on 4 vCPUs (AMD EPYC), summing to 3.8 min.", "r²SCAN single point, 4 runs (16 atoms, spin-polarised): from 16 s (200 k-points) to 23 s (75 k-points, light settings) on 16 vCPUs (AMD EPYC), summing to 84 s.", "r²SCAN relaxation, 3 runs (16 atoms, 5 steps): from 12 s (5×5×5 k-mesh) to 36 s (5×5×5 k-mesh, spin-polarised) on 16 vCPUs (AMD EPYC), summing to 66 s.", "r²SCAN single point with band energies (16 atoms, 200 k-points, bands at 61 k-points, spin-polarised): 30 s on 16 vCPUs (AMD EPYC).", "Together these used 64 vCPU-minutes."]}}